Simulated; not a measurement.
{"formula": "YGe", "space_group": "Pnma", "property": "relaxed structure and formation energy", "method": {"name": "r²SCAN", "program": "dft", "known_error": "On alloys and other crystals with few anions or none in our tests, it missed measured formation enthalpies by 0.05 eV per atom and volumes by 1.5% on average. Its competing phases and elements may have used one too. Put on one zero, their energies agreed within 0.13 meV per atom in nine of ten, but about one magnetic run in fifty ended in another state."}, "notes": ["A learned potential took the relaxation's first steps, and DFT finished it. No distortion of lower symmetry was looked for, except any that an order of spins or orbitals brings, so the crystal may be unstable against one.", "The hull is built from a list of measured and predicted phases of these elements, in the same method. Most of those were relaxed by a learned potential and then loosely by DFT, which in a few left the potential's cell as it was.", "In our tests the cohesive energies of 22 transition metals missed by 0.4 eV per atom on average, and a compound carries its elements' errors in proportion.", "The states at the Fermi level are averaged over about 0.1 eV.", "The formation energy is relative to hcp Y (ferromagnetic in r²SCAN, unlike the real metal; the moments lower it by about 40 meV per atom) and diamond Ge."], "structure": {"cell": {"a": 7.973, "b": 3.941, "c": 5.78}, "sites": [["Y", "4c", 0.1804, 0.25, 0.1188], ["Ge", "4c", 0.0416, 0.25, 0.6426]], "relaxed_in": "r²SCAN", "before_relaxation": {"source": "a calculated one from the Alexandria database", "space_group": "Pnma", "cell": {"a": 7.971, "b": 3.97, "c": 5.797}, "sites": [["Y", "4c", 0.1811, 0.25, 0.1191], ["Ge", "4c", 0.0408, 0.25, 0.6443]]}}, "values": {"formation_energy_eV_per_atom": -0.974, "energy_above_hull_meV_per_atom": 0, "cohesive_energy_eV_per_atom": 4.97, "band_gap_eV": 0.0, "states_at_fermi_level_per_eV_per_atom": 0.41, "unenhanced_sommerfeld_coefficient_mJ_per_K2_per_mol_of_atoms": 0.98, "density_g_per_cm3": 5.91, "volume_Å3_per_atom": 22.7, "magnetic_order": "none", "dimensions_of_bonding": 3, "is_polar": false, "nearest_neighbours_Å": {"Ge–Ge": 2.65, "Y–Ge": 2.97}, "neighbours": {"Y": "7 Ge at 2.97 to 3.25 Å and 6 Y (4 at 3.67 and 2 at 3.75 Å)", "Ge": "2 Ge at 2.65 Å (96° apart) and 7 Y at 2.97 to 3.25 Å"}, "lowest_mixture_of_other_formulas": [{"formula": "Y11Ge10", "space_group": "I4/mmm", "share_of_atoms": 0.75, "formation_energy_eV_per_atom": -0.965, "structure_is_from": "the Materials Project"}, {"formula": "Y3Ge4", "space_group": "Cmcm", "share_of_atoms": 0.25, "formation_energy_eV_per_atom": -0.868, "structure_is_from": "the Materials Project"}], "energy_above_that_mixture_meV_per_atom": -34}, "measured": ["Measured on YGe (Cmcm): band gap 0 eV (metallic, no gap)."], "notes_on_the_results": {"notes": ["Another structure of this formula, one from the Materials Project in space group Cmcm, lies 3 meV per atom below the crystal, which counts as a tie, and has nearly the same volume.", "The relaxed crystal is itself among the listed phases, one built by analogy with a form of CeGe.", "No lower state came from starting with parallel spins."]}, "run_times": {"relaxation_and_ground_state": ["The learned potential PET-MAD, first guess at the structure, which DFT may not use (8 atoms): 9 s on 4 vCPUs (Intel Xeon).", "r²SCAN single point, 5 runs (8 atoms): from 9 s (200 k-points, light settings) to 18 s (490 k-points) on 4 vCPUs (AMD EPYC), summing to 71 s.", "r²SCAN relaxation (8 atoms, 210 k-points, 5 steps): 7 s on 16 vCPUs (AMD EPYC).", "r²SCAN single point with band energies (8 atoms, 240 k-points, bands at 240 k-points): 7 s on 16 vCPUs (AMD EPYC).", "Together these used 9.1 vCPU-minutes."]}}